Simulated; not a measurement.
{"formula": "In2V2O7", "space_group": "Cm", "property": "surface energy and band edges", "of": {"face": "(1 1 -1)", "terminations": ["O, with InO at 0.76 Å beneath it as cut", "InO, with O at 0.47 Å beneath it as cut"]}, "method": {"name": "r²SCAN+U (U = 1 eV on V) on a slab", "program": "dft"}, "notes": ["The cut breaks 10.6 In–O (2.17 to 2.22 Å) and 2.7 V–O (1.77 Å) bonds per nm², for the two new faces together.", "The slab's two sides differ, so its energy and stress are their means, and any pair of numbers is in the order of the terminations.", "In the slab's middle, the orbitals that have a U started from the crystal's own filling. Near its faces they went on from a thinner slab's, which had started from that too. The free atoms were slightly shaken. The outer ions' other fillings weren't searched, and one may lie lower.", "The slab is bare and stoichiometric. A learned potential (PET-OMat) chose its cut and starting positions, from which r²SCAN+U relaxed it, with its middle held.", "The remaining notes are on the crystal's structure and ground state.", "The crystal's structure is within 0.1 Å of space group C2/m.", "r²SCAN+U can choose the wrong magnetic order, or give one to a crystal that really has none.", "A U can give moments to a compound with one d electron that really has none, as it does the metal SrVO₃, and VO₂, whose ions really pair.", "With a U, an order of the d orbitals can distort a crystal far more than it really does."], "caution": "Some of these results are doubtful; see the notes after them.", "values": {"mean_surface_energy_J_per_m2": null, "ionisation_energy_eV": null, "electron_affinity_eV": null}, "structure": {"cell": {"a": 6.355, "b": 9.128, "c": 5.142, "beta": 100.13}, "sites": [["In", "4b", 0, 0.187, 0], ["V", "2a", 0.2478, 0, 0.6016], ["V", "2a", 0.7478, 0, 0.397], ["O", "2a", 0.0725, 0, 0.2741], ["O", "2a", 0.5008, 0, 0.5006], ["O", "2a", 0.9277, 0, 0.7229], ["O", "4b", 0.2301, 0.3325, 0.2127], ["O", "4b", 0.2712, 0.1662, 0.7982]], "relaxed_in": "r²SCAN+U (U = 1 eV on V)", "starting_structure": "a calculated one from the Alexandria database", "slab": {"atoms": 55, "thickness_A": 19.5, "surface_cell": {"a": 5.56, "b": 7.18, "gamma": 109.9}}}, "ground_state": {"method": "r²SCAN+U", "program": "dft", "energy_above_hull_meV_per_atom": 26, "magnetic_order": "ferromagnetic", "kind_of_order_is_decided_in_this_method": false}, "notes_on_the_results": {"notes": ["The slab, or the cell that it's set against, may not have kept the crystal's state of spins and orbitals. More than 3.5 Å below the face, neighbouring atoms move 0.5 Å against each other as the slab relaxes, so it may no longer be a piece of this crystal. So its figures are unreliable, and none is given as a value.", "The remaining notes are on the crystal's structure and ground state.", "The crystal's relaxation began in space group C2/m with 11 atoms in the primitive cell, and didn't keep that symmetry.", "The magnetic order is undecided, since the lowest states are too close to rank with confidence.", "The gap depends on the order: in r²SCAN+U and on the same k-points, another state, with opposed spins and no net moment, has a gap that is 0.28 eV wider."], "on_the_method": {"known_error": "None applies, since it gives no value."}}, "run_times": {"this_property": ["The learned potential PET-OMat, first guess at the structure, which DFT may not use (11 atoms): 9 s on 4 vCPUs (AMD EPYC).", "The learned potential PET-OMat, screening and relaxations of candidate slabs, 4 runs (at most 96 atoms): from 91 s (1 face) to 8.0 min (14 faces) on 16 vCPUs (AMD EPYC), summing to 14 min.", "r²SCAN+U relaxation in a fixed cell, 14 runs (spin-polarised): from 26 s (11 atoms, 216 k-points, 7 steps) to 9.5 min (110 atoms, 8 k-points, cell with vacuum, 11 steps) on 16 vCPUs (AMD EPYC), summing to 42 min.", "r²SCAN+U single point, 24 runs (spin-polarised): from 15 s (22 atoms, 12 k-points, cell with vacuum) to 21 min (110 atoms, 40 k-points, cell with vacuum) on 16 vCPUs (AMD EPYC), summing to 77 min.", "r²SCAN+U single point with band energies, 4 runs (spin-polarised, cell with vacuum): from 1.9 min (33 atoms, 36 k-points, bands at 38 k-points) to 10 min (110 atoms, 18 k-points, bands at 22 k-points) on 16 vCPUs (AMD EPYC), summing to 17 min.", "r²SCAN+U single point with band energies, 2 runs (11 atoms, bands at 1 k-point, spin-polarised): 12 s (48 k-points) and 24 s (144 k-points) on 4 vCPUs (AMD EPYC).", "HSE06 single point with band energies (11 atoms, 48 k-points, bands at 4 k-points, spin-polarised): 98 s on 16 vCPUs (Intel Xeon).", "HSE06 single point, 2 runs (12 k-points, spin-polarised, cell with vacuum): 14 min (22 atoms) and 39 min (33 atoms) on 16 vCPUs (AMD EPYC).", "Together these used 55 vCPU-hours.", "These runs were for 5 cuts of its faces together."]}}